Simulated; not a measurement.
{"formula": "Ba2InO3Br", "space_group": "P4/nmm", "property": "Seebeck coefficient against doping and temperature", "of": {"carriers": "holes"}, "method": {"name": "Boltzmann equation at a constant relaxation time, on r²SCAN's bands with spin–orbit coupling", "program": "The DFT code and BoltzTraP2 26.3.1", "known_error": "In our only tests with gaps over 1 eV in r²SCAN, on three oxides and TiCoSb, whose gaps reach 2.2 eV, it fell short of all 14 measured coefficients, typically by a third. Our checks add no k-points between the lines that a note describes, so a value can occasionally be off by several times what they show, above all where many bands cross near an edge, as in a supercell."}, "notes": ["Each mass is that of one parabolic band with as many holes and the same conductivity or Seebeck coefficient.", "While one sign of carrier conducts, the coefficient depends on how the relaxation time changes with energy, and not on its length. The second set of values has scattering in proportion to the density of states, which in doped crystals missed measurements by more, nearly always falling short, and sometimes had the wrong sign.", "Doping only moves the Fermi level in the static crystal's bands, which is crude at 10²¹ per cm³. Phonon drag and polarons are left out, and whether the crystal can be so doped or so heated isn't calculated.", "The remaining notes are on the crystal's structure and ground state.", "The gap in r²SCAN is typically 20 to 30% too narrow, by our tests."], "caution": "Some of these results are doubtful; see the notes after them.", "values": {"net_doping_per_cm3": [1e+18, 1e+19, 1e+20, 1e+21], "seebeck_coefficient_microvolt_per_K": {"300 K": [551, 353, 156, 29], "600 K": [615, 416, 220, 74], "900 K": [671, 472, 277, 122]}, "seebeck_coefficient_with_scattering_by_density_of_states_microvolt_per_K": {"300 K": [543, 345, 146, -12], "600 K": [592, 393, 194, 2], "900 K": [626, 427, 228, 37]}, "seebeck_coefficient_by_axis_microvolt_per_K": {"a": {"300 K": [551, 353, 156, 29], "600 K": [615, 416, 220, 74], "900 K": [670, 472, 277, 122]}, "c": {"300 K": [null, null, null, null], "600 K": [null, null, null, null], "900 K": [null, null, null, null]}}, "conductivity_over_relaxation_time_1e18_per_ohm_m_s": {"300 K": [0.03, 0.3, 2.9, 19], "600 K": [0.027, 0.26, 2.6, 18], "900 K": [0.022, 0.22, 2.1, 15]}, "conductivity_over_relaxation_time_by_axis_1e18_per_ohm_m_s": {"a": {"300 K": [0.045, 0.44, 4.3, 29], "600 K": [0.04, 0.4, 3.9, 26], "900 K": [0.032, 0.32, 3.1, 22]}, "c": {"300 K": [null, null, null, null], "600 K": [null, null, null, null], "900 K": [null, null, null, null]}}, "fermi_level_below_the_valence_band_top_eV": {"300 K": [-0.11, -0.05, 0.02, 0.23], "600 K": [-0.27, -0.15, -0.02, 0.2], "900 K": [-0.45, -0.27, -0.08, 0.16]}, "conductivity_mass_in_electron_masses": {"300 K": [0.95, 0.95, 0.97, 1.5], "600 K": [1.1, 1.1, 1.1, 1.6], "900 K": [1.3, 1.3, 1.4, 1.9]}, "seebeck_mass_in_electron_masses": {"300 K": [1.6, 1.5, 1.4, 0.98], "600 K": [1.3, 1.3, 1.2, 1.3], "900 K": [1.3, 1.3, 1.3, 1.5]}, "highest_power_factor_over_relaxation_time_1e10_W_per_m_K2_s": {"300 K": 7.1, "600 K": 13, "900 K": 22}, "doping_at_that_power_factor_per_cm3": {"300 K": 8e+19, "600 K": 2e+20, "900 K": 1e+21}, "seebeck_coefficient_at_that_power_factor_microvolt_per_K": {"300 K": 172, "600 K": 173, "900 K": 122}, "gap_of_these_bands_eV": 2.53}, "structure": {"origin_choice": 2, "cell": {"a": 4.26, "c": 15.612}, "sites": [["Ba", "2c", 0.25, 0.25, 0.0912], ["Ba", "2c", 0.25, 0.25, 0.3374], ["In", "2c", 0.25, 0.25, 0.7947], ["O", "2c", 0.25, 0.25, 0.9284], ["O", "4f", 0.75, 0.25, 0.2277], ["Br", "2c", 0.25, 0.25, 0.5779]], "relaxed_in": "r²SCAN", "starting_structure": "a calculated one from the Materials Project"}, "ground_state": {"method": "r²SCAN", "program": "dft", "energy_above_hull_meV_per_atom": 0, "magnetic_order": "none"}, "notes_on_the_results": {"notes": ["The bands have a gap of 2.53 eV, against a gap of 2.53 eV without spin–orbit coupling.", "The sums count the calculated bands' states within 1.2 eV of the band edges, with BoltzTraP2's limit on the Fermi function's argument (fd._FD_XMAX) set to 60. For the second set, our script finds the mean squared velocity at each energy in bins of 0.005 meV, on up to eight randomly shifted k-meshes.", "BoltzTraP2 interpolated the bands from 369 k-points that symmetry leaves distinct, and misses further points near the edges by about 1 meV. The crystal's lattice planes lie up to 15.6 Å apart, so each k-point near a band edge was put on a line of 16 across the zone, at right angles to those planes. As a check, the sums were repeated with lines of half as many, and with a Fourier series that is smoother from one line to the next, each time with other random shifts. That changes the given tables of Seebeck coefficients and conductivities by 3% or less, with a coefficient's size taken as at least 86 μV/K and at most 500. Any that it changes by over 5%, or doesn't give, is null, as is an axis's coefficient wherever its conductivity is. So is any mass or power factor that rests on one, or itself changes by over 10%, or whose best doping isn't settled.", "The values without an axis are for grains of all orientations side by side. It can conduct under 5% as well along c as it does at best, so the coefficient there is of little use.", "The highest power factor is sought among the dopings of 10¹⁷ to 10²¹ per cm³ that give the coefficient the carriers' own sign, and leave the Fermi level within 0.5 eV of the gap. At 900 K it is still rising at one of those limits."]}, "run_times": {"this_property": ["r²SCAN+SOC single point with band energies, 3 runs (14 atoms, 32 k-points): from 15 s (bands at 45 k-points) to 25 s (bands at 26 k-points) on 16 vCPUs, summing to 57 s.", "r²SCAN+SOC single point with band energies, 2 runs (14 atoms, 32 k-points): 53 s (bands at 135 k-points) and 95 s (bands at 134 k-points) on 16 vCPUs (Intel Xeon).", "BoltzTraP2, band interpolation and Boltzmann transport, 3 runs (14 atoms, 14 bands): from 22 s (198 irreducible k-points) to 36 s (369 irreducible k-points) on 4 vCPUs (AMD EPYC), summing to 90 s.", "Together these used 61 vCPU-minutes."]}}